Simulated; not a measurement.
{"material": "amorphous SiO₂/largely crystalline HfO₂ with an oxide layer of 75% Be and 25% In", "family": "dipole layers between amorphous silica and largely crystalline hafnia", "design": {"dopant": "In", "codopant": "Be", "share": 75}, "added_cations_1e14_per_cm2": {"Be": 5.44, "In": 1.81}, "method": "Learned potentials made this structure. NEP89 quenched the two films, and PET-MAD relaxed them, and then, with every mass set to 25 u, melted the middle of the stack at 5000 K, held it at 3200 K for 4.5 ps, cooled it to 1400 K in 9 ps and then to 100 K, and relaxed it. r²SCAN at 500 eV (PAW, Γ point, dipole correction) then relaxed it for up to 12 steps, towards 0.12 eV/Å. Atoms tagged 0 stayed where the potentials put them, and those tagged 2 moved as one body. The undoped stacks' and crystalline oxides' values were calculated beforehand in the DFT code, with the same PAW files. A threshold shift is the vacuum step of a blank, which is the same stack with a layer of HfO₂, less this stack's.", "check_against_measurements": "This method missed its check: for six elements, differences between mean shifts were 0.32 V off, where 0.25 was allowed and predicting no change gives 0.44. That supports a large change's direction, and not its size. The other quantities are unchecked. No measured shift was compared for Be. No measured shift was compared for In.", "limits": "There is no silicon channel, gate metal or fixed charge, and the layer was put at the interface by hand. The potentials have no explicit long-range electrostatics. PET-MAD's energies favour large dipoles more than r²SCAN's do, so it probably exaggerates differences between layers. The slab's free faces can set its gap. The melt's height is fixed by an assumed volume for each oxide, which the added thickness mostly repeats.", "note": "This is one small glass. Its step scatters from glass to glass by 0.6 to 1.2 V, depending on the layer, so only the mean of many is a prediction. A state's shares are as the DFT code divides it among the atoms, and another division would give other shares.", "zero_of_the_shifts": "The blank only adds HfO₂ to HfO₂, which should shift nothing, yet its vacuum step lies 0.26 ± 0.05 V from that of the stack with no layer, for an unknown cause. So the zero of these shifts is unsure by about that much, and those from the blank were mostly more negative than the measured ones.", "threshold_shift_of_all_cells_V": {"mean": 0.143, "standard_error": 0.076, "cells": 128, "mean_from_the_stack_with_no_layer": 0.407}, "r2SCAN": {"vacuum_step_hafnia_less_silica_eV": -0.911, "slab_gap_eV": 3.713, "highest_filled_state_shares": {"O": 0.95, "Si": 0.0, "Hf": 0.04, "Be": 0.0, "In": 0.0}, "lowest_empty_state_shares": {"O": 0.52, "Si": 0.04, "Hf": 0.07, "Be": 0.01, "In": 0.36}, "threshold_shift_V": -0.355, "largest_force_left_eV_per_angstrom": 0.114, "dopants": {"Be": {"effective_coordination_number": 3.61, "oxygen_bond_angstrom": 1.619, "share_of_its_oxygens_on_Si": 0.35, "share_of_its_oxygens_on_Hf": 0.85}, "In": {"effective_coordination_number": 4.18, "oxygen_bond_angstrom": 2.094, "share_of_its_oxygens_on_Si": 0.56, "share_of_its_oxygens_on_Hf": 0.78}}, "Si_O_Si_bridges": 38, "oxygens_on_one_Si": 20, "O_O_bonds": 0}, "structure_from_the_learned_potentials": {"cell_angstrom": [10.5, 10.5, 28.0], "elements": "O O Si O O O O O O Si Si O Si Si Si O O O Si O O O Si O O O Si Si O O Si O O O Si O Si O O Si O O O O O Si O Si O Si Si O O Si Si Si O O O O O Si O O O O Si Si O O O O Hf O O Hf Hf O O Hf O O O Hf O O O O O O O O O Hf O O O Hf Hf O O Hf O Hf O O Hf O Hf O Hf O O O Hf O Hf Hf O O O O O Hf Hf O Hf Hf Hf Hf O O O O O O Hf O O O O Hf O O O O O O Be Be Be Be Be O O In O In Be O O", "tags": "01111011100000101111101111100001011011100010001001100011011011101101010121122121111122211211222211222111122221212111122222112112111111221122222211111111111111111", "positions_angstrom": [[4.499, 5.243, 8.149], [2.127, 2.823, 9.672], [7.621, 6.269, 9.957], [5.247, 0.346, 12.674], [3.567, 9.504, 9.79], [5.368, 9.921, 7.979], [7.628, 4.172, 13.635], [8.843, 1.996, 12.212], [0.618, 10.363, 13.401], [0.792, 3.009, 8.8], [7.914, 2.068, 6.525], [8.447, 5.785, 8.659], [2.76, 0.124, 5.785], [0.438, 2.083, 6.015], [8.233, 8.015, 12.144], [2.792, 8.955, 5.372], [7.822, 10.162, 17.025], [8.367, 0.221, 14.563], [7.467, 9.741, 15.473], [8.322, 7.572, 10.574], [7.001, 8.956, 12.412], [0.823, 3.657, 5.63], [3.223, 8.398, 10.933], [5.458, 2.775, 11.82], [7.469, 4.896, 17.756], [7.738, 5.078, 11.083], [2.352, 2.511, 11.227], [3.788, 9.513, 8.173], [1.086, 4.467, 8.081], [6.609, 2.054, 5.52], [2.963, 7.455, 6.202], [3.452, 6.971, 10.152], [4.731, 3.863, 5.895], [2.926, 6.382, 13.378], [4.667, 6.039, 9.578], [4.02, 1.155, 5.366], [0.189, 6.788, 16.358], [9.741, 8.538, 12.402], [5.87, 0.964, 10.019], [8.201, 5.135, 7.202], [9.337, 1.757, 5.772], [6.716, 5.608, 6.633], [0.96, 2.271, 12.004], [8.079, 3.522, 7.229], [2.84, 0.066, 7.404], [6.01, 0.874, 8.395], [6.126, 6.753, 9.517], [5.057, 2.26, 6.053], [9.622, 5.495, 6.431], [10.09, 1.781, 11.225], [4.567, 4.1, 12.008], [3.342, 8.028, 7.679], [1.396, 0.926, 5.325], [5.08, 5.308, 6.62], [0.401, 9.577, 12.001], [4.232, 8.226, 16.576], [7.493, 1.018, 7.716], [10.379, 0.192, 10.916], [9.329, 5.85, 16.144], [1.676, 6.366, 6.219], [4.926, 4.629, 13.497], [5.029, 1.285, 11.382], [10.055, 2.67, 9.834], [4.261, 6.503, 5.822], [1.696, 8.712, 11.457], [9.402, 2.258, 18.586], [0.707, 5.04, 6.569], [8.39, 5.171, 12.587], [0.707, 1.94, 7.597], [4.899, 4.977, 10.748], [5.08, 1.998, 7.666], [4.232, 8.441, 12.245], [9.292, 4.732, 21.136], [4.056, 9.856, 16.752], [3.001, 7.543, 17.392], [4.04, 2.146, 22.242], [7.54, 2.146, 22.244], [2.283, 10.382, 19.009], [5.789, 6.095, 22.617], [1.331, 9.894, 15.134], [7.731, 8.147, 15.46], [7.991, 7.274, 18.168], [9.518, 5.057, 19.024], [4.658, 0.924, 14.983], [0.536, 8.869, 20.86], [9.293, 3.29, 22.666], [4.04, 8.868, 20.857], [0.753, 0.792, 16.64], [9.72, 2.874, 15.182], [4.044, 6.146, 20.658], [2.598, 1.15, 14.841], [8.092, 6.68, 13.086], [7.534, 8.867, 20.859], [9.285, 9.981, 21.143], [7.538, 6.148, 20.658], [9.286, 0.846, 22.616], [3.635, 4.624, 17.059], [7.541, 1.056, 18.524], [5.788, 9.984, 21.146], [7.544, 3.618, 20.85], [2.289, 3.288, 22.66], [0.835, 1.326, 18.615], [2.578, 2.391, 18.543], [1.191, 2.549, 15.456], [2.078, 5.11, 19.002], [0.54, 6.149, 20.657], [5.793, 4.734, 21.135], [5.789, 0.85, 22.623], [0.537, 7.391, 22.246], [0.352, 7.004, 17.973], [4.038, 7.392, 22.246], [2.276, 3.969, 14.593], [9.284, 8.536, 22.671], [5.389, 4.903, 18.99], [5.741, 3.606, 17.452], [9.413, 10.276, 19.059], [3.746, 5.408, 15.044], [0.538, 2.145, 22.24], [2.288, 6.092, 22.613], [4.042, 3.616, 20.848], [2.288, 0.846, 22.613], [0.536, 0.898, 20.657], [5.824, 10.244, 19.02], [9.166, 3.778, 17.279], [7.535, 7.392, 22.247], [2.759, 8.931, 14.441], [8.171, 2.114, 14.068], [2.288, 9.98, 21.141], [7.167, 6.559, 16.466], [3.852, 6.125, 18.54], [0.005, 8.425, 15.98], [4.597, 1.94, 16.694], [4.452, 7.391, 15.12], [5.924, 9.93, 15.074], [4.046, 0.898, 20.659], [2.288, 8.535, 22.669], [4.146, 0.783, 18.471], [7.518, 2.54, 16.911], [7.536, 0.898, 20.66], [0.54, 3.618, 20.846], [5.785, 8.539, 22.675], [2.292, 4.732, 21.135], [9.289, 6.094, 22.615], [5.791, 3.292, 22.661], [1.39, 6.187, 15.493], [3.403, 1.3, 11.234], [5.426, 7.347, 17.395], [0.864, 3.547, 17.167], [2.281, 3.854, 17.96], [0.467, 5.893, 19.074], [5.564, 9.324, 12.508], [3.539, 7.841, 13.699], [6.172, 4.015, 14.32], [6.124, 2.357, 14.502], [2.972, 3.801, 11.977], [9.361, 8.734, 17.801], [5.879, 4.94, 15.678], [1.119, 5.475, 13.494], [8.081, 5.939, 18.968], [9.986, 4.875, 12.57], [5.829, 2.212, 18.873]]}, "structure_after_r2SCAN": {"cell_angstrom": [10.5, 10.5, 28.0], "elements": "O O Si O O O O O O Si Si O Si Si Si O O O Si O O O Si O O O Si Si O O Si O O O Si O Si O O Si O O O O O Si O Si O Si Si O O Si Si Si O O O O O Si O O O O Si Si O O O O Hf O O Hf Hf O O Hf O O O Hf O O O O O O O O O Hf O O O Hf Hf O O Hf O Hf O O Hf O Hf O Hf O O O Hf O Hf Hf O O O O O Hf Hf O Hf Hf Hf Hf O O O O O O Hf O O O O Hf O O O O O O Be Be Be Be Be O O In O In Be O O", "tags": "01111011100000101111101111100001011011100010001001100011011011101101010121122121111122211211222211222111122221212111122222112112111111221122222211111111111111111", "positions_angstrom": [[4.499, 5.243, 8.149], [2.176, 2.822, 9.623], [7.725, 6.317, 9.981], [5.412, 0.349, 12.662], [3.594, 9.519, 9.775], [5.368, 9.921, 7.979], [8.068, 4.239, 13.627], [9.074, 2.009, 12.284], [1.003, 10.414, 13.345], [0.792, 3.009, 8.8], [7.914, 2.068, 6.525], [8.447, 5.785, 8.659], [2.76, 0.124, 5.785], [0.438, 2.083, 6.015], [8.458, 8.075, 12.118], [2.792, 8.955, 5.372], [8.394, 10.168, 16.928], [8.9, 0.286, 14.501], [8.015, 9.772, 15.377], [8.486, 7.608, 10.552], [7.222, 9.007, 12.383], [0.823, 3.657, 5.63], [3.375, 8.379, 10.903], [5.625, 2.766, 11.795], [8.068, 4.888, 17.574], [7.926, 5.138, 11.107], [2.51, 2.576, 11.167], [3.788, 9.513, 8.173], [1.086, 4.467, 8.081], [6.609, 2.054, 5.52], [2.963, 7.455, 6.202], [3.57, 6.945, 10.138], [4.731, 3.863, 5.895], [3.344, 6.375, 13.22], [4.791, 6.042, 9.556], [4.02, 1.155, 5.366], [0.764, 6.817, 16.221], [9.931, 8.661, 12.376], [5.952, 0.935, 10.011], [8.201, 5.135, 7.202], [9.337, 1.757, 5.772], [6.716, 5.608, 6.633], [1.15, 2.386, 12.015], [8.079, 3.522, 7.229], [2.84, 0.066, 7.404], [6.01, 0.874, 8.395], [6.224, 6.811, 9.528], [5.057, 2.26, 6.053], [9.622, 5.495, 6.431], [10.283, 1.82, 11.269], [4.799, 4.128, 11.959], [3.342, 8.028, 7.679], [1.396, 0.926, 5.325], [5.08, 5.308, 6.62], [0.647, 9.624, 11.984], [4.783, 8.253, 16.37], [7.493, 1.018, 7.716], [10.662, 0.261, 10.907], [9.913, 5.878, 15.991], [1.676, 6.366, 6.219], [5.297, 4.667, 13.4], [5.157, 1.296, 11.38], [10.116, 2.695, 9.881], [4.261, 6.503, 5.822], [1.87, 8.649, 11.476], [9.958, 2.311, 18.429], [0.707, 5.04, 6.569], [8.734, 5.252, 12.538], [0.707, 1.94, 7.597], [5.127, 4.94, 10.656], [5.08, 1.998, 7.666], [4.503, 8.458, 12.097], [9.926, 4.785, 20.974], [4.564, 9.869, 16.577], [3.581, 7.511, 17.186], [4.674, 2.198, 22.08], [8.174, 2.199, 22.082], [2.892, 10.43, 18.849], [6.423, 6.148, 22.455], [1.806, 9.918, 15.025], [8.302, 8.189, 15.332], [8.55, 7.274, 17.999], [10.127, 5.103, 18.863], [5.134, 0.917, 14.88], [1.17, 8.922, 20.698], [9.927, 3.343, 22.504], [4.674, 8.921, 20.695], [1.29, 0.825, 16.536], [10.28, 2.978, 15.074], [4.678, 6.199, 20.496], [3.098, 1.157, 14.718], [8.365, 6.74, 13.066], [8.168, 8.92, 20.697], [9.919, 10.034, 20.981], [8.172, 6.201, 20.496], [9.92, 0.899, 22.454], [4.187, 4.622, 16.931], [8.156, 1.108, 18.365], [6.422, 10.037, 20.984], [8.179, 3.671, 20.688], [2.923, 3.34, 22.498], [1.428, 1.399, 18.475], [3.188, 2.443, 18.442], [1.72, 2.561, 15.323], [2.686, 5.158, 18.85], [1.175, 6.202, 20.495], [6.427, 4.787, 20.973], [6.423, 0.902, 22.461], [1.171, 7.444, 22.084], [0.938, 7.043, 17.833], [4.673, 7.445, 22.084], [2.779, 3.982, 14.473], [9.918, 8.589, 22.509], [6.005, 4.951, 18.799], [6.31, 3.629, 17.26], [10.055, 10.321, 18.901], [4.173, 5.49, 14.964], [1.173, 2.198, 22.078], [2.922, 6.145, 22.451], [4.677, 3.669, 20.686], [2.922, 0.899, 22.451], [1.17, 0.95, 20.495], [6.42, 10.297, 18.858], [9.769, 3.818, 17.1], [8.169, 7.445, 22.085], [3.162, 8.897, 14.312], [8.567, 2.198, 14.193], [2.922, 10.032, 20.979], [7.747, 6.572, 16.283], [4.47, 6.165, 18.384], [0.543, 8.436, 15.842], [5.136, 1.95, 16.6], [4.95, 7.446, 14.897], [6.476, 9.993, 15.003], [4.68, 0.95, 20.497], [2.922, 8.588, 22.507], [4.728, 0.814, 18.334], [8.125, 2.557, 16.603], [8.17, 0.951, 20.498], [1.175, 3.67, 20.684], [6.42, 8.592, 22.513], [2.926, 4.784, 20.973], [9.923, 6.147, 22.453], [6.425, 3.345, 22.499], [1.951, 6.18, 15.363], [3.541, 1.348, 11.212], [6.001, 7.396, 17.169], [1.461, 3.542, 17.062], [2.893, 3.89, 17.827], [1.086, 5.928, 18.922], [5.789, 9.35, 12.399], [3.93, 7.824, 13.551], [6.576, 4.076, 14.191], [6.511, 2.422, 14.406], [3.181, 3.88, 11.878], [9.92, 8.742, 17.686], [6.364, 5.01, 15.543], [1.558, 5.417, 13.347], [8.682, 5.944, 18.788], [10.338, 5.05, 12.417], [6.51, 2.283, 18.7]]}, "run_times": ["melt and quench of 2 cells with the learned potential PET-MAD, 64 runs (161 atoms): 4,097 to 6,039 s each on 4 vCPUs (AMD EPYC).", "r²SCAN relaxation, 128 runs (161 atoms): 120 to 942 s each on 16 vCPUs (AMD EPYC, Intel Xeon).", "HSE06 single point, 4 runs (161 atoms): 430 to 622 s each on 16 vCPUs (AMD EPYC)."]}